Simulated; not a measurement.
{"formula": "TlGeClF6", "space_group": "P1", "property": "electric field gradients and quadrupole couplings", "method": {"name": "r²SCAN", "program": "dft", "known_error": "In our tests on 74 crystals, 83 quadrupole couplings of various elements lay typically 10% from the measured ones, and within 25% four times in five, though small ones can be far off."}, "notes": ["The gradients are for atoms at rest. Vzz is the tensor's principal value of largest size. A coupling is the size of eQVzz/h, for the isotope's tabulated quadrupole moment Q (Stone, IAEA, INDC(NDS)-0833, 2021). A site's number counts its element's sites in the structure's order.", "Spin–orbit coupling is left out, which can move the gradients at and beside Tl. In our tests it moved some heavy elements' by next to nothing, and Bi's in Bi₂Se₃ by over half.", "We haven't compared a gradient at Tl with measurement, so the known error doesn't cover it.", "The remaining notes are on the crystal's structure and ground state.", "The gap of a halide in r²SCAN is typically 25 to 35% too narrow, by our tests."], "caution": "Some of these results are doubtful; see the notes after them.", "structure": {"cell": {"a": 4.621, "b": 5.337, "c": 5.489, "alpha": 96.98, "beta": 91.41, "gamma": 100.44}, "sites": [["Tl", "1a", 0, 0, 0], ["Ge", "1a", 0.9408, 0.4378, 0.6412], ["Cl", "1a", 0.4743, 0.9301, 0.1848], ["F", "1a", 0.072, 0.3007, 0.3584], ["F", "1a", 0.1564, 0.7558, 0.6438], ["F", "1a", 0.2339, 0.3364, 0.8161], ["F", "1a", 0.6446, 0.5166, 0.491], ["F", "1a", 0.737, 0.1202, 0.6999], ["F", "1a", 0.8311, 0.5661, 0.9473]], "relaxed_in": "r²SCAN", "starting_structure": "a calculated one from the Alexandria database"}, "values": {"sites": {"Tl": {"Vzz_1e21_V_per_m2": -14.5, "asymmetry": 0.73}, "Ge": {"Vzz_1e21_V_per_m2": -5.96, "asymmetry": 0.4, "isotope": "73Ge", "quadrupole_coupling_size_MHz": 28.2, "highest_NQR_line_MHz": 4.65}, "Cl": {"Vzz_1e21_V_per_m2": 24.5, "asymmetry": 0.73, "Vzz_axis": "at 19° to its shortest bond (to Tl)", "isotope": "35Cl", "quadrupole_coupling_size_MHz": 48.4, "highest_NQR_line_MHz": 26.3}, "F1": {"Vzz_1e21_V_per_m2": 17.2, "asymmetry": 0.16}, "F2": {"Vzz_1e21_V_per_m2": 12.8, "asymmetry": 0.54}, "F3": {"Vzz_1e21_V_per_m2": 12.4, "asymmetry": 0.76}, "F4": {"Vzz_1e21_V_per_m2": 16.4, "asymmetry": 0.02}, "F5": {"Vzz_1e21_V_per_m2": 11.4, "asymmetry": 0.84}, "F6": {"Vzz_1e21_V_per_m2": 11.2, "asymmetry": 0.88}}}, "ground_state": {"method": "r²SCAN", "program": "dft", "energy_above_hull_meV_per_atom": 33, "magnetic_order": "none"}, "notes_on_the_results": {"notes": ["By Löwdin's projections, Cl's p orbital along the axis of Vzz holds 1.50 electrons, and the two across it 1.86 each on average. These counts move charge from anions to cations, so they compare only between sites with like neighbours, and to about 0.03 electron. In our tests such counts followed large changes of a gradient, but not always those of about 10%.", "Where the asymmetry is near 1, Vzz's sign and axis say little."]}, "run_times": {"this_property": ["r²SCAN single point with electric field gradients (9 atoms, 320 k-points): 21 s on 16 vCPUs (Intel Xeon).", "r²SCAN single point (9 atoms, 320 k-points): 10 s on 16 vCPUs (Intel Xeon).", "Together these used 8.3 vCPU-minutes."]}}